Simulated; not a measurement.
{"formula": "Al2AsP", "space_group": "P-4m2", "property": "piezoelectric response", "method": {"name": "r²SCAN, from the Berry phases and stresses of strained cells, the Born charges and the vibrations at Γ, at 0 K", "program": "dft", "known_error": "In our tests of r²SCAN on three crystals like wurtzite, d₃₃ was 2 to 20% from the measured one, and a soft crystal's coefficients, or those whose electrons' and atoms' parts largely cancel, can be much further off."}, "notes": ["The coefficients are the independent ones of one domain, in Voigt's notation, with x along a and y in the plane of a and b. e is for a held strain, and d for a free crystal.", "The remaining notes are on the crystal's structure and ground state.", "The gap in r²SCAN is typically 20 to 30% too narrow, by our tests."], "caution": "Some of these results are doubtful; see the notes after them.", "values": {"largest_longitudinal_e_C_per_m2": 0.04, "largest_longitudinal_d_pC_per_N": 0.3, "largest_shear_d_pC_per_N": 0.6, "size_of_hydrostatic_d_pC_per_N": 0.0, "largest_longitudinal_g_mV_m_per_N": 3.6, "largest_thickness_coupling_k2_percent": 0.0, "largest_shear_thickness_coupling_k2_percent": 0.0, "largest_clamped_film_e31f_C_per_m2": 0.03, "largest_harvesting_figure_GPa": 0.0, "e_C_per_m2": {"e15": -0.03, "e31": -0.03}, "d_pC_per_N": {"d15": -0.6, "d31": -0.3}, "elastic_constants_GPa": {"C11": 157, "C12": 31.6, "C13": 61.0, "C33": 127, "C44": 62.2, "C66": 32.9}}, "structure": {"cell": {"a": 3.943, "c": 5.578}, "sites": [["Al", "2g", 0, 0.5, 0.2581], ["As", "1a", 0, 0, 0], ["P", "1c", 0.5, 0.5, 0.5]], "relaxed_in": "r²SCAN", "starting_structure": "a calculated one, made by putting other elements into a structure from the Materials Project or the Crystallography Open Database and relaxing it with the learned potential PET-OMat"}, "ground_state": {"method": "r²SCAN", "program": "dft", "energy_above_hull_meV_per_atom": 7, "magnetic_order": "none"}, "notes_on_the_results": {"notes": ["The longitudinal e is largest in size along (x, y, z) = (0.82, 0.00, 0.58), at −0.04 C/m². Of that, −0.79 comes from the electrons with the atoms held, and +0.75 from the atoms' shifts.", "A plate's most nearly longitudinal thickness vibration has a coupling k² of under 0.1%, however the plate is cut. A shear thickness vibration's k² is under 0.1% in any cut.", "In a film that its substrate holds in the plane, the transverse coefficient e₃₁,f, which is the charge on its faces for a stretch in the plane, is up to 0.03 C/m² in size, with the film's normal along the lattice's [110]. The harvesting figure e₃₁,f²/ε is under 0.1 GPa.", "In size, the largest longitudinal d is 0.3 pC/N, along (x, y, z) = (0.82, 0.00, 0.58). The largest voltage coefficient g of a plate with electrodes on its faces, which is d over the free crystal's permittivity, both along its normal, is 3.6 mV m/N, along (x, y, z) = (0.82, 0.00, 0.58). The largest shear coefficient of any cut is 0.6 pC/N in size, with the field along a, and the shear in a plane that contains the field. The crystal isn't polar, so an equal pressure on all sides gives no polarisation.", "No total e here reaches 0.1 C/m², and two programs' values can differ by 0.02 C/m², so e and the figures that follow from it are rough."]}, "run_times": {"this_property": ["r²SCAN DFPT Γ-point phonons, permittivity and Born charges with their ground state (4 atoms, 245 k-points, 700-point k-mesh for the density and further k-points of its own for the field's response): 57 s on 4 vCPUs (AMD EPYC).", "r²SCAN single point with Berry-phase polarisation, 5 runs (4 atoms, 486 k-points): 9 to 21 s each on 4 vCPUs (AMD EPYC), summing to 79 s.", "Together these used 9.1 vCPU-minutes."]}}